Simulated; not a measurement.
{"formula": "Sc2Ni3Ga", "space_group": "P6_3/mmc", "property": "Bader charges", "method": {"name": "r²SCAN, with Bader's analysis of the density", "program": "our DFT code", "known_error": "In our tests on over 100 crystals, our DFT code's and VASP's mean charges of an element differed by 0.01 e in the median, and by about 0.3 e at most, in perchlorates, where our DFT code's match a calculation with all the electrons."}, "notes": ["A Bader charge is not an oxidation state: in a salt it's usually smaller, and in an alloy it also counts how the atoms share the space.", "Our own script averages the atoms' charges, and gives any maximum of the density on a bond between two like atoms of a non-metal or metalloid to those atoms.", "Electrons between the atoms, as in an electride, count as an atom's unless the density has a maximum there."], "structure": {"cell": {"a": 5.005, "c": 7.82}, "sites": [["Sc", "4f", "1/3", "2/3", 0.0611], ["Ni", "6h", 0.8293, 0.6586, 0.25], ["Ga", "2a", 0, 0, 0]], "relaxed_in": "r²SCAN", "starting_structure": "a calculated one from the Open Quantum Materials Database"}, "values": {"mean_charges_e": {"Sc": 1.5, "Ni": -0.85, "Ga": -0.44}, "mean_basin_volumes_Å3": {"Sc": 10.9, "Ni": 15.7, "Ga": 15.9}}, "ground_state": {"method": "r²SCAN", "program": "our DFT code", "energy_above_hull_meV_per_atom": 0, "magnetic_order": "none"}, "run_times": {"this_property": ["Our DFT code, r²SCAN single point with Bader charges (12 atoms, 700 k-points): 26 s on 4 vCPUs (AMD EPYC)."]}}